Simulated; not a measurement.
{"formula": "YVO4", "space_group": "I4_1/a", "property": "spin–orbit splittings at the band edges", "method": {"name": "r²SCAN with spin–orbit coupling", "program": "dft", "known_error": "In our tests on 11 semiconductors with no atom heavier than tellurium, r²SCAN's split-off energies were typically 5% under the measured ones (in Carrier and Wei, arXiv:cond-mat/0403409), while its gaps are usually too narrow, and its spin splittings have had only one test against measurement (Sakano et al., arXiv:1205.3005)."}, "notes": ["The bands, and so the gap, were made self-consistent with spin–orbit coupling, with no atom moved.", "The crystal has an inversion, which with time reversal keeps every level twofold, so no band's spins are split.", "The remaining notes are on the crystal's structure and ground state.", "A real form can lie above another if it is made at high pressure or temperature. DFT can also misrank two forms, as r²SCAN puts rutile above anatase, and hcp Co above bcc.", "In our tests on thirteen oxides of pentavalent V, the gap in r²SCAN was from 13% narrower than the measured one to 30% wider, and more often wider."], "values": {"r²SCAN_gap_without_the_coupling_eV": 3.18, "r²SCAN_gap_with_the_coupling_eV": 3.17, "valence_top_at": "Γ", "conduction_bottom_at": "Γ", "valence_spin_splitting_meV": 0, "valence_spin_splitting_coefficient_α_eV_Å": 0, "conduction_spin_splitting_meV": 0, "conduction_spin_splitting_coefficient_α_eV_Å": 0}, "measured": ["Measured on YVO4 (I41/amd): band gap 3.5 eV.", "Measured on YVO4 (I41/amd): band gap 3.8 eV."], "structure": {"origin_choice": 2, "cell": {"a": 5.027, "c": 11.205}, "sites": [["Y", "4a", 0, 0.25, 0.125], ["V", "4b", 0, 0.25, 0.625], ["O", "16f", 0.1447, 0.0034, 0.2946]], "relaxed_in": "r²SCAN", "starting_structure": "a calculated one from the Materials Project"}, "ground_state": {"method": "r²SCAN", "program": "dft", "energy_above_hull_meV_per_atom": 23, "magnetic_order": "none"}, "notes_on_the_results": {"notes": ["Without the coupling, neither edge is a threefold level that lies clear of the other bands, so no split-off energy is given.", "The remaining notes are on the crystal's structure and ground state.", "The crystal lies 23 meV per atom above another structure of this formula, a measured one (COD 9009764) in space group I4_1/amd."]}, "run_times": {"this_property": ["r²SCAN+SOC single point with band energies (12 atoms, 75 k-points, with a search for the band edges): 31 s on 16 vCPUs (AMD EPYC)."]}}